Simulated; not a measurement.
{"formula": "Bi3Mg2Nb3O14", "space_group": "R-3m", "property": "band gap", "method": {"name": "HSE06, without phonons or spin–orbit coupling, but for the values that name the coupling", "program": "dft", "known_error": "In our tests on 25 oxides of early transition metals to which it gave 2 to 4 eV, HSE06 missed the measured gap, mostly an edge of absorption, by 0.4 eV on average, and was usually too wide."}, "notes": ["The change that spin–orbit coupling makes to the gap is from HSE06 made self-consistent with it.", "Coordinates of k are in the reciprocal axes of the conventional cell."], "structure": {"cell": {"a": 7.447, "c": 17.601}, "sites": [["Bi", "9d", 0.5, 0, 0.5], ["Mg", "3a", 0, 0, 0], ["Mg", "3b", 0, 0, 0.5], ["Nb", "9e", 0.5, 0, 0], ["O", "6c", 0, 0, 0.1109], ["O", "18h", 0.1307, 0.8693, 0.6858], ["O", "18h", 0.1444, 0.8556, 0.4434]], "relaxed_in": "r²SCAN", "starting_structure": "a calculated one from the Materials Project"}, "values": {"band_gap_eV": 3.44, "gap_type": "direct", "valence_top_at": "zone-boundary point k = (0, 0, 1.5)", "conduction_bottom_at": "zone-boundary point k = (0, 0, 1.5)", "least_direct_gap_eV": 3.44, "band_gap_with_spin_orbit_eV": 2.85, "least_direct_gap_with_spin_orbit_eV": 2.85}, "ground_state": {"method": "r²SCAN", "program": "dft", "energy_above_hull_meV_per_atom": 68, "band_gap_eV": 2.74, "band_gap_with_spin_orbit_eV": 2.19, "magnetic_order": "none"}, "run_times": {"this_property": ["HSE06 single point with band energies, 2 runs (22 atoms): 15 s (16 k-points, bands at 1 k-point) and 38 s (50 k-points, bands at 2 k-points) on 16 vCPUs (AMD EPYC).", "HSE06+SOC single point with band energies (22 atoms, 16 k-points, bands at 1 k-point): 61 s on 32 vCPUs (AMD EPYC).", "Together these used 47 vCPU-minutes."]}}